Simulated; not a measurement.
{"material": "amorphous SiO₂/largely crystalline HfO₂ with an oxide layer of 75% Na and 25% Mo", "family": "dipole layers between amorphous silica and largely crystalline hafnia", "design": {"dopant": "Na", "codopant": "Mo", "share": 25}, "added_cations_1e14_per_cm2": {"Mo": 1.81, "Na": 5.44}, "method": "Learned potentials made this structure. NEP89 quenched the two films, and PET-MAD relaxed them, and then, with every mass set to 25 u, melted the middle of the stack at 5000 K, held it at 3200 K for 4.5 ps, cooled it to 1400 K in 9 ps and then to 100 K, and relaxed it. r²SCAN at 500 eV (PAW, Γ point, dipole correction) then relaxed it for up to 12 steps, towards 0.12 eV/Å. Atoms tagged 0 stayed where the potentials put them, and those tagged 2 moved as one body. The undoped stacks' and crystalline oxides' values were calculated beforehand in the DFT code, with the same PAW files. A threshold shift is the vacuum step of a blank, which is the same stack with a layer of HfO₂, less this stack's.", "check_against_measurements": "This method missed its check: for six elements, differences between mean shifts were 0.32 V off, where 0.25 was allowed and predicting no change gives 0.44. That supports a large change's direction, and not its size. The other quantities are unchecked. No measured shift was compared for Mo. No measured shift was compared for Na.", "limits": "There is no silicon channel, gate metal or fixed charge, and the layer was put at the interface by hand. The potentials have no explicit long-range electrostatics. PET-MAD's energies favour large dipoles more than r²SCAN's do, so it probably exaggerates differences between layers. The slab's free faces can set its gap. The melt's height is fixed by an assumed volume for each oxide, which the added thickness mostly repeats.", "note": "This is one small glass. Its step scatters from glass to glass by 0.6 to 1.2 V, depending on the layer, so only the mean of many is a prediction. A state's shares are as the DFT code divides it among the atoms, and another division would give other shares.", "zero_of_the_shifts": "The blank only adds HfO₂ to HfO₂, which should shift nothing, yet its vacuum step lies 0.26 ± 0.05 V from that of the stack with no layer, for an unknown cause. So the zero of these shifts is unsure by about that much, and those from the blank were mostly more negative than the measured ones.", "threshold_shift_of_all_cells_V": {"mean": -1.388, "standard_error": 0.07, "cells": 127, "mean_from_the_stack_with_no_layer": -1.122}, "r2SCAN": {"vacuum_step_hafnia_less_silica_eV": 0.094, "slab_gap_eV": 2.53, "highest_filled_state_shares": {"O": 0.94, "Si": 0.04, "Hf": 0.0, "Mo": 0.0, "Na": 0.01}, "lowest_empty_state_shares": {"O": 0.39, "Si": 0.0, "Hf": 0.04, "Mo": 0.57, "Na": 0.01}, "threshold_shift_V": -1.769, "largest_force_left_eV_per_angstrom": 0.059, "dopants": {"Mo": {"effective_coordination_number": 3.95, "oxygen_bond_angstrom": 1.804, "share_of_its_oxygens_on_Si": 0.0, "share_of_its_oxygens_on_Hf": 0.8}, "Na": {"effective_coordination_number": 3.68, "oxygen_bond_angstrom": 2.373, "share_of_its_oxygens_on_Si": 0.6, "share_of_its_oxygens_on_Hf": 0.4}}, "Si_O_Si_bridges": 44, "oxygens_on_one_Si": 8, "O_O_bonds": 0}, "structure_from_the_learned_potentials": {"cell_angstrom": [10.5, 10.5, 29.0], "elements": "O O O Si O O O Si Si Si O O O O Si O O O O O O O O O O Si Si O O O Si Si O Si O O Si O O O Si Si Si O Si O O Si O O O O O O O O Si O Si O O Si Si O Si O Si Si O Si O O O Hf O O Hf O O Hf O O O Hf O O Hf Hf Hf O O Hf Hf O O O Hf Hf O O O O O O O Hf O Hf Hf Hf O O O O O O O Hf O O Hf O O Hf O Hf O O O Hf Hf O Hf O O O O O O O O Hf Hf O Mo Mo Na O O Na O O Na O O O O O Na Na Na", "tags": "10011101101011011000001010011010111000100000101001110010001011000011011122122111111212222111221121222212211112121222111122112111111121211222212111111111111111111", "positions_angstrom": [[7.994, 10.202, 12.375], [8.244, 7.063, 5.242], [1.873, 1.411, 7.061], [3.56, 4.54, 13.232], [2.092, 3.999, 12.756], [2.721, 6.18, 10.067], [1.326, 9.439, 7.331], [6.971, 5.937, 11.028], [9.819, 2.61, 9.735], [7.905, 9.722, 8.538], [9.11, 1.143, 17.326], [9.821, 8.393, 6.52], [7.75, 6.928, 11.939], [0.926, 0.898, 13.822], [4.308, 3.884, 6.451], [2.703, 9.814, 12.583], [5.524, 3.398, 10.142], [9.495, 9.501, 8.867], [7.973, 9.884, 5.327], [5.726, 4.216, 5.727], [7.394, 2.097, 5.595], [3.8, 10.243, 7.556], [8.722, 1.69, 13.908], [7.485, 3.846, 7.644], [7.457, 5.929, 9.41], [7.238, 3.66, 6.031], [0.405, 1.994, 6.811], [0.546, 2.794, 10.752], [7.076, 4.448, 11.785], [1.698, 5.361, 7.798], [3.894, 6.643, 11.105], [2.68, 9.256, 8.178], [2.924, 3.759, 10.346], [2.368, 8.982, 11.235], [8.784, 1.552, 10.399], [7.784, 0.582, 7.657], [1.443, 4.853, 6.267], [3.001, 4.612, 5.756], [4.802, 3.511, 12.754], [8.394, 4.509, 5.252], [8.338, 4.94, 8.502], [3.43, 1.327, 7.451], [1.965, 6.646, 8.737], [0.536, 7.417, 8.794], [7.628, 0.658, 11.1], [4.382, 4.26, 8.055], [9.228, 4.108, 9.551], [0.031, 8.687, 7.923], [7.431, 8.528, 7.499], [2.401, 9.708, 9.714], [3.87, 8.23, 11.158], [6.538, 1.704, 11.738], [0.649, 3.451, 6.174], [0.347, 5.81, 5.464], [7.15, 10.054, 9.934], [4.195, 2.248, 6.364], [9.213, 5.822, 5.779], [9.158, 5.789, 7.406], [5.994, 3.24, 11.671], [9.852, 1.128, 5.931], [3.745, 5.991, 12.552], [2.446, 0.755, 13.29], [8.248, 0.815, 6.103], [3.086, 7.684, 8.118], [8.273, 8.459, 6.084], [10.147, 2.132, 8.206], [1.978, 3.029, 11.448], [4.132, 3.371, 9.39], [3.798, 1.894, 8.923], [7.911, 0.319, 13.926], [1.094, 8.114, 11.406], [5.38, 6.224, 10.59], [9.183, 1.062, 21.482], [5.26, 9.899, 22.183], [5.06, 6.187, 19.726], [3.986, 2.756, 23.38], [5.459, 6.22, 21.87], [10.29, 7.369, 14.712], [9.512, 7.994, 21.064], [4.133, 4.471, 19.26], [4.422, 4.907, 17.394], [7.708, 3.296, 18.679], [8.748, 10.066, 15.158], [2.879, 7.782, 23.126], [0.13, 2.168, 19.754], [1.091, 4.432, 21.687], [5.353, 2.686, 21.84], [7.813, 1.02, 23.018], [0.421, 6.429, 21.67], [2.577, 7.881, 15.199], [5.037, 2.71, 19.683], [8.718, 1.42, 19.252], [2.639, 4.435, 22.989], [3.44, 9.737, 23.575], [8.909, 3.85, 21.168], [7.352, 6.726, 20.91], [0.02, 2.63, 21.947], [1.595, 2.088, 18.385], [6.058, 8.168, 22.672], [6.908, 6.007, 23.367], [3.845, 4.34, 21.344], [6.373, 4.405, 21.463], [5.453, 7.285, 16.159], [8.773, 9.541, 22.98], [1.184, 8.377, 22.217], [3.73, 6.25, 16.159], [7.482, 6.609, 18.418], [5.001, 0.667, 19.078], [0.74, 5.556, 18.375], [8.034, 7.641, 22.541], [3.188, 0.986, 18.374], [9.182, 2.689, 23.5], [0.726, 9.616, 16.132], [1.508, 2.765, 23.552], [1.609, 6.191, 23.431], [1.163, 0.774, 22.012], [1.397, 9.514, 19.864], [8.964, 7.999, 18.928], [9.204, 9.95, 19.59], [1.692, 6.098, 16.698], [10.27, 9.87, 21.418], [3.912, 7.81, 21.468], [5.318, 10.007, 17.295], [8.041, 5.058, 19.617], [6.196, 0.076, 23.758], [5.76, 7.899, 17.955], [4.976, 9.389, 19.957], [9.577, 3.211, 15.62], [1.169, 1.88, 16.572], [2.865, 8.286, 19.731], [10.21, 1.154, 15.338], [7.627, 8.91, 17.668], [7.945, 4.333, 22.865], [3.611, 7.828, 17.945], [6.476, 0.958, 21.453], [1.802, 6.561, 19.94], [2.624, 1.659, 11.919], [6.706, 2.772, 23.348], [9.338, 6.066, 22.877], [3.862, 0.96, 21.504], [4.064, 6.048, 23.389], [7.212, 0.15, 16.662], [2.738, 1.156, 23.151], [6.918, 0.841, 18.649], [0.905, 7.875, 15.908], [8.225, 3.576, 16.685], [8.403, 5.808, 13.91], [10.453, 7.507, 17.702], [3.534, 0.904, 14.423], [4.659, 9.399, 13.875], [2.136, 4.011, 18.724], [3.728, 4.769, 14.788], [5.546, 7.026, 8.426], [7.519, 4.949, 15.961], [6.447, 0.211, 14.625], [6.974, 2.285, 16.309], [9.81, 6.014, 19.839], [9.579, 4.567, 17.873], [3.06, 10.349, 16.353], [5.099, 2.346, 14.925], [9.541, 8.285, 12.02]]}, "structure_after_r2SCAN": {"cell_angstrom": [10.5, 10.5, 29.0], "elements": "O O O Si O O O Si Si Si O O O O Si O O O O O O O O O O Si Si O O O Si Si O Si O O Si O O O Si Si Si O Si O O Si O O O O O O O O Si O Si O O Si Si O Si O Si Si O Si O O O Hf O O Hf O O Hf O O O Hf O O Hf Hf Hf O O Hf Hf O O O Hf Hf O O O O O O O Hf O Hf Hf Hf O O O O O O O Hf O O Hf O O Hf O Hf O O O Hf Hf O Hf O O O O O O O O Hf Hf O Mo Mo Na O O Na O O Na O O O O O Na Na Na", "tags": "10011101101011011000001010011010111000100000101001110010001011000011011122122111111212222111221121222212211112121222111122112111111121211222212111111111111111111", "positions_angstrom": [[7.979, 10.187, 12.342], [8.244, 7.063, 5.242], [1.873, 1.411, 7.061], [3.557, 4.56, 13.209], [2.093, 4.02, 12.726], [2.735, 6.178, 10.055], [1.326, 9.439, 7.331], [6.965, 5.963, 11.021], [9.813, 2.604, 9.735], [7.905, 9.722, 8.538], [9.086, 1.181, 17.263], [9.821, 8.393, 6.52], [7.706, 6.985, 11.933], [0.897, 0.942, 13.755], [4.308, 3.884, 6.451], [2.676, 9.83, 12.566], [5.509, 3.417, 10.133], [9.495, 9.501, 8.867], [7.973, 9.884, 5.327], [5.726, 4.216, 5.727], [7.394, 2.097, 5.595], [3.8, 10.243, 7.556], [8.682, 1.702, 13.816], [7.485, 3.846, 7.644], [7.465, 5.938, 9.407], [7.238, 3.66, 6.031], [0.405, 1.994, 6.811], [0.535, 2.781, 10.757], [7.066, 4.473, 11.76], [1.698, 5.361, 7.798], [3.9, 6.665, 11.09], [2.68, 9.256, 8.178], [2.887, 3.762, 10.307], [2.364, 8.99, 11.224], [8.781, 1.535, 10.378], [7.784, 0.582, 7.657], [1.443, 4.853, 6.267], [3.001, 4.612, 5.756], [4.792, 3.529, 12.727], [8.394, 4.509, 5.252], [8.338, 4.94, 8.502], [3.43, 1.327, 7.451], [1.965, 6.646, 8.737], [0.536, 7.417, 8.794], [7.615, 0.658, 11.084], [4.382, 4.26, 8.055], [9.227, 4.103, 9.545], [0.031, 8.687, 7.923], [7.431, 8.528, 7.499], [2.397, 9.722, 9.704], [3.871, 8.251, 11.137], [6.533, 1.722, 11.702], [0.649, 3.451, 6.174], [0.347, 5.81, 5.464], [7.127, 10.062, 9.914], [4.195, 2.248, 6.364], [9.213, 5.822, 5.779], [9.158, 5.789, 7.406], [5.994, 3.258, 11.656], [9.852, 1.128, 5.931], [3.757, 6.011, 12.534], [2.425, 0.776, 13.262], [8.248, 0.815, 6.103], [3.086, 7.684, 8.118], [8.273, 8.459, 6.084], [10.147, 2.132, 8.206], [1.971, 3.035, 11.436], [4.118, 3.374, 9.389], [3.798, 1.894, 8.923], [7.877, 0.33, 13.882], [1.111, 8.09, 11.371], [5.38, 6.245, 10.566], [9.136, 1.103, 21.402], [5.212, 9.939, 22.103], [5.031, 6.225, 19.642], [3.938, 2.797, 23.301], [5.411, 6.26, 21.79], [10.251, 7.434, 14.604], [9.468, 8.034, 20.985], [4.076, 4.512, 19.188], [4.398, 4.944, 17.328], [7.674, 3.346, 18.591], [8.722, 10.102, 15.115], [2.832, 7.822, 23.047], [0.1, 2.204, 19.681], [1.044, 4.473, 21.608], [5.305, 2.727, 21.76], [7.766, 1.06, 22.939], [0.374, 6.469, 21.59], [2.552, 7.909, 15.105], [4.987, 2.757, 19.6], [8.68, 1.466, 19.178], [2.592, 4.476, 22.91], [3.393, 9.777, 23.496], [8.864, 3.894, 21.084], [7.311, 6.753, 20.839], [-0.027, 2.671, 21.867], [1.541, 2.152, 18.29], [6.011, 8.208, 22.592], [6.86, 6.047, 23.288], [3.798, 4.38, 21.265], [6.326, 4.445, 21.384], [5.421, 7.344, 16.106], [8.726, 9.581, 22.901], [1.137, 8.417, 22.138], [3.702, 6.297, 16.115], [7.454, 6.663, 18.348], [4.943, 0.715, 19.0], [0.7, 5.608, 18.286], [7.987, 7.681, 22.462], [3.116, 1.034, 18.317], [9.134, 2.73, 23.42], [0.714, 9.648, 16.055], [1.461, 2.806, 23.473], [1.562, 6.231, 23.352], [1.116, 0.814, 21.932], [1.33, 9.52, 19.772], [8.944, 8.054, 18.848], [9.154, 9.993, 19.516], [1.658, 6.148, 16.61], [10.223, 9.91, 21.339], [3.865, 7.85, 21.389], [5.254, 10.085, 17.22], [7.999, 5.104, 19.54], [6.149, 0.117, 23.678], [5.731, 7.936, 17.92], [4.94, 9.419, 19.859], [9.51, 3.25, 15.512], [1.132, 1.945, 16.473], [2.817, 8.32, 19.653], [10.17, 1.217, 15.27], [7.569, 8.964, 17.62], [7.898, 4.373, 22.786], [3.563, 7.843, 17.868], [6.429, 0.998, 21.374], [1.765, 6.593, 19.857], [2.645, 1.676, 11.893], [6.659, 2.812, 23.269], [9.29, 6.106, 22.798], [3.815, 1.0, 21.425], [4.017, 6.088, 23.31], [7.157, 0.201, 16.614], [2.691, 1.196, 23.071], [6.873, 0.893, 18.593], [0.878, 7.913, 15.811], [8.185, 3.622, 16.609], [8.186, 6.149, 14.065], [10.41, 7.547, 17.586], [3.502, 0.929, 14.404], [4.624, 9.412, 13.924], [2.088, 4.062, 18.629], [3.71, 4.785, 14.762], [5.522, 6.986, 8.398], [7.464, 5.007, 15.924], [6.412, 0.222, 14.565], [6.938, 2.322, 16.237], [9.762, 6.07, 19.741], [9.566, 4.586, 17.784], [3.004, 10.38, 16.328], [5.036, 2.404, 14.931], [9.605, 8.247, 12.152]]}, "run_times": ["melt and quench of 2 cells with the learned potential PET-MAD, 64 runs (161 atoms): 1,928 to 7,036 s each on 4 vCPUs (AMD EPYC, Intel Xeon).", "r²SCAN relaxation, 127 runs (161 atoms): 103 to 718 s each on 16 vCPUs (AMD EPYC, Intel Xeon).", "HSE06 single point, 4 runs (161 atoms): 745 to 790 s each on 16 vCPUs (AMD EPYC, Intel Xeon)."]}